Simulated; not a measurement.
{"material": "monolayer ZrS₂ on Cu(111)", "family": "contacts to monolayer semiconductors", "design": {"channel": "ZrS2", "contact": "Cu", "face": null}, "system": "monolayer ZrS₂ on Cu(111)", "channel": "ZrS₂", "contact": "Cu", "contact_structure": "fcc", "contact_face": "(111)", "method": "One unstrained sheet on a slab of the contact, relaxed in r²SCAN+rVV10 by our DFT code, with 0.1 eV of Gaussian smearing, from a structure that the learned potential PET-MAD had chosen and relaxed. The free sheet's HSE06 band edges, with spin–orbit shifts from r²SCAN in VASP, are placed by the electrostatic potential at the sheet's innermost atoms. The values are the cells' weighted mean.", "check_against_measurements": {"summary": "Against published spectra of 18 monolayers on clean conductors (such as those of Bruix et al.), hole barriers were 0.20 eV off (root mean square, and 0.64 at worst), and the change from one channel to another 0.13 eV off, while three monolayer transistors' electron barriers (Xing et al. and Liu et al.) were 0.16 to 0.63 eV under the calculated ones. The change from one contact to another is much less sure: in those spectra it was 0.23 eV off, no better than predicting no change (0.20), and in devices, mostly of thicker flakes that were calculated as one sheet, it was 0.34 eV off against 0.42, a gain that rests on one laboratory's series, with only 5 of 14 large calculated changes measured at half their size or more. One more measured contact gave no result, as its relaxation didn't settle. A later comparison, with one spectrum each of MoSSe, WSSe, PtTe₂, phosphorene, arsenene and PbI₂ (such as that of Sakano et al.), was worse: their hole barriers were 0.38 eV off (0.73 for phosphorene), and a change of channel 0.41 eV, against 0.73 for predicting none. Beyond those, only the dichalcogenides of Mo and W, PtSe₂, InSe and GaSe were compared. The other properties, the metallic compounds and most of the other contacts weren't.", "properties": {"electron barrier": {"bar": "missed, with an error of 0.23 eV in a change of contact in spectra, against 0.20 for predicting no change, though it met the bar in devices and, over all the spectra, for a change of channel", "least_change_taken_as_resolved": "0.45 eV"}, "hole barrier": {"bar": "missed, with an error of 0.23 eV in a change of contact in spectra, against 0.20 for predicting no change, though it met the bar in devices and, over all the spectra, for a change of channel", "least_change_taken_as_resolved": "0.45 eV"}}, "failed": {"a barrier's change between two contacts, against spectra": "an error in a change of 0.23 eV, against a bar of 0.40 and 0.20 for predicting no change, though it beat that against devices"}}, "limits": "This is an ideal, clean and static contact to an undoped sheet, unlike a metal that is evaporated straight onto one. The free sheet's edges are moved rigidly, which leaves out the contact's screening of the gap and the mixing of their states. Barriers read from transistors can be far lower. Only pure Fe, Co and Ni have spin, and no charge density wave is looked for, though a contact's free top layer can relax into one. The sheet can shift one thin slab's work function by up to about 0.3 eV.", "caution": "Some of these results are doubtful; see the notes after them.", "definitions": "The electron barrier is the sheet's conduction edge less the Fermi level, and the hole barrier the Fermi level less its valence edge. The spacing is between the two facing planes of atoms. The work of separation parts the two without letting either relax.", "free_sheet": {"structure": "1T", "lattice_A": [3.678, 3.678], "ionisation_energy_eV": 7.059, "electron_affinity_eV": 5.073}, "values": {"electron_barrier_eV": 0.32, "hole_barrier_eV": 1.666, "work_function_of_slab_underside_eV": 4.909, "vacuum_level_change_on_adding_sheet_eV": 0.297, "rigid_work_of_separation_J_per_m2": 1.126, "spacing_between_outer_planes_A": 2.183}, "cells": [{"contact_thickness": "5 planes", "contact_strains": [0.0054, 0.0054], "area_A2": 105.44, "weight": 0.5, "values": {"electron_barrier_eV": 0.305, "hole_barrier_eV": 1.681, "work_function_of_slab_underside_eV": 4.901, "vacuum_level_change_on_adding_sheet_eV": 0.288, "rigid_work_of_separation_J_per_m2": 1.115, "spacing_between_outer_planes_A": 2.185}, "largest_force_eV_per_A": 0.01, "structure_from_learned_potential": {"cell_A": [[11.034, 0.0, 0.0], [-5.517, 9.556, 0.0], [0.0, 0.0, 27.341]], "symbols": ["Zr", "S", "S", "Zr", "S", "S", "Zr", "S", "S", "Zr", "S", "S", "Zr", "S", "S", "Zr", "S", "S", "Zr", "S", "S", "Zr", "S", "S", "Zr", "S", "S", "Cu", "Cu", "Cu", "Cu", "Cu", "Cu", "Cu", "Cu", "Cu", "Cu", "Cu", "Cu", "Cu", "Cu", "Cu", "Cu", "Cu", "Cu", "Cu", "Cu", "Cu", "Cu", "Cu", "Cu", "Cu", "Cu", "Cu", "Cu", "Cu", "Cu", "Cu", "Cu", "Cu", "Cu", "Cu", "Cu", "Cu", "Cu", "Cu", "Cu", "Cu", "Cu", "Cu", "Cu", "Cu", "Cu", "Cu", "Cu", "Cu", "Cu", "Cu", "Cu", "Cu", "Cu", "Cu", "Cu", "Cu", "Cu", "Cu", "Cu", "Cu", "Cu", "Cu", "Cu", "Cu", "Cu", "Cu", "Cu", "Cu", "Cu", "Cu", "Cu", "Cu", "Cu", "Cu", "Cu", "Cu", "Cu", "Cu", "Cu", "Cu", "Cu", "Cu", "Cu", "Cu", "Cu", "Cu", "Cu", "Cu", "Cu", "Cu", "Cu", "Cu", "Cu", "Cu"], "positions_A": [[5.582, 9.392, 18.961], [5.578, 11.553, 20.322], [7.384, 10.426, 17.388], [3.74, 12.576, 18.864], [3.765, 14.694, 20.301], [5.586, 13.623, 17.301], [1.916, 15.76, 18.906], [1.942, 17.884, 20.334], [3.721, 16.814, 17.334], [9.263, 9.396, 18.861], [9.275, 11.525, 20.274], [11.111, 10.429, 17.283], [7.422, 12.58, 18.868], [7.404, 14.692, 20.302], [9.242, 13.67, 17.308], [5.584, 15.758, 18.851], [5.576, 17.873, 20.291], [7.451, 16.826, 17.35], [12.932, 9.386, 18.883], [12.92, 11.527, 20.279], [14.808, 10.426, 17.399], [11.1, 12.575, 18.816], [11.11, 14.663, 20.302], [12.949, 13.667, 17.309], [9.266, 15.753, 18.909], [9.233, 17.874, 20.341], [11.103, 16.843, 17.435], [-3.189, 8.565, 15.123], [-2.896, 6.05, 15.147], [-0.892, 7.53, 15.164], [1.158, 9.055, 15.144], [-0.56, 5.016, 15.16], [1.459, 6.558, 15.166], [3.477, 8.03, 15.12], [-0.304, 2.531, 15.135], [1.735, 4.018, 15.145], [3.784, 5.506, 15.16], [5.799, 7.049, 15.177], [-0.007, 0.004, 15.13], [2.028, 1.492, 15.171], [4.056, 3.041, 15.163], [6.129, 4.521, 15.15], [4.372, 0.513, 15.164], [6.372, 1.99, 15.154], [8.397, 3.526, 15.166], [8.727, 1.003, 15.173], [1.452, 0.168, 13.13], [-3.775, 7.209, 13.13], [-1.742, 8.718, 13.13], [5.808, 0.671, 13.13], [-1.452, 6.203, 13.13], [0.581, 7.712, 13.13], [2.613, 9.221, 13.13], [-1.162, 3.688, 13.13], [0.871, 5.197, 13.13], [2.904, 6.706, 13.13], [4.936, 8.215, 13.13], [10.163, 1.174, 13.13], [1.162, 2.682, 13.13], [3.194, 4.191, 13.13], [5.227, 5.7, 13.13], [3.484, 1.676, 13.13], [5.517, 3.185, 13.13], [7.55, 4.694, 13.13], [7.84, 2.179, 13.13], [0.581, 1.341, 11.084], [-4.646, 8.382, 11.084], [2.904, 0.335, 11.084], [4.936, 1.844, 11.084], [-2.323, 7.377, 11.084], [-0.29, 8.885, 11.084], [7.259, 0.838, 11.084], [-2.033, 4.862, 11.084], [0.0, 6.371, 11.084], [2.033, 7.88, 11.084], [4.065, 9.388, 11.084], [9.292, 2.347, 11.084], [0.29, 3.856, 11.084], [2.323, 5.365, 11.084], [4.356, 6.874, 11.084], [2.613, 2.85, 11.084], [4.646, 4.359, 11.084], [6.679, 5.868, 11.084], [6.969, 3.353, 11.084], [-0.29, 2.515, 9.035], [0.0, 0.0, 9.035], [2.033, 1.509, 9.035], [4.065, 3.018, 9.035], [-3.194, 8.55, 9.035], [4.356, 0.503, 9.035], [6.388, 2.012, 9.035], [-2.904, 6.035, 9.035], [-0.871, 7.544, 9.035], [1.162, 9.053, 9.035], [8.711, 1.006, 9.035], [8.421, 3.521, 9.035], [-0.581, 5.03, 9.035], [1.452, 6.538, 9.035], [3.484, 8.047, 9.035], [1.742, 4.024, 9.035], [3.775, 5.532, 9.035], [5.808, 7.041, 9.035], [6.098, 4.526, 9.035], [-1.162, 3.688, 7.0], [10.163, 1.174, 7.0], [1.162, 2.682, 7.0], [3.194, 4.191, 7.0], [1.452, 0.168, 7.0], [3.484, 1.676, 7.0], [5.517, 3.185, 7.0], [-3.775, 7.209, 7.0], [-1.742, 8.718, 7.0], [5.808, 0.671, 7.0], [7.84, 2.179, 7.0], [7.55, 4.694, 7.0], [-1.452, 6.203, 7.0], [0.581, 7.712, 7.0], [2.613, 9.221, 7.0], [0.871, 5.197, 7.0], [2.904, 6.706, 7.0], [4.936, 8.215, 7.0], [5.227, 5.7, 7.0]]}, "structure_after_dft": {"cell_A": [[11.034, 0.0, 0.0], [-5.517, 9.556, 0.0], [0.0, 0.0, 27.341]], "symbols": ["Zr", "S", "S", "Zr", "S", "S", "Zr", "S", "S", "Zr", "S", "S", "Zr", "S", "S", "Zr", "S", "S", "Zr", "S", "S", "Zr", "S", "S", "Zr", "S", "S", "Cu", "Cu", "Cu", "Cu", "Cu", "Cu", "Cu", "Cu", "Cu", "Cu", "Cu", "Cu", "Cu", "Cu", "Cu", "Cu", "Cu", "Cu", "Cu", "Cu", "Cu", "Cu", "Cu", "Cu", "Cu", "Cu", "Cu", "Cu", "Cu", "Cu", "Cu", "Cu", "Cu", "Cu", "Cu", "Cu", "Cu", "Cu", "Cu", "Cu", "Cu", "Cu", "Cu", "Cu", "Cu", "Cu", "Cu", "Cu", "Cu", "Cu", "Cu", "Cu", "Cu", "Cu", "Cu", "Cu", "Cu", "Cu", "Cu", "Cu", "Cu", "Cu", "Cu", "Cu", "Cu", "Cu", "Cu", "Cu", "Cu", "Cu", "Cu", "Cu", "Cu", "Cu", "Cu", "Cu", "Cu", "Cu", "Cu", "Cu", "Cu", "Cu", "Cu", "Cu", "Cu", "Cu", "Cu", "Cu", "Cu", "Cu", "Cu", "Cu", "Cu", "Cu", "Cu"], "positions_A": [[5.58, 9.392, 18.968], [5.578, 11.553, 20.312], [7.385, 10.429, 17.386], [3.736, 12.574, 18.866], [3.761, 14.692, 20.293], [5.58, 13.625, 17.297], [1.916, 15.758, 18.906], [1.938, 17.882, 20.326], [3.723, 16.816, 17.331], [9.262, 9.397, 18.866], [9.276, 11.528, 20.255], [11.11, 10.423, 17.278], [7.419, 12.583, 18.863], [7.404, 14.69, 20.293], [9.239, 13.672, 17.298], [5.582, 15.756, 18.853], [5.574, 17.872, 20.283], [7.446, 16.823, 17.351], [12.929, 9.38, 18.887], [12.915, 11.526, 20.262], [14.803, 10.424, 17.398], [11.1, 12.574, 18.803], [11.108, 14.66, 20.286], [12.952, 13.667, 17.3], [9.266, 15.751, 18.913], [9.233, 17.873, 20.336], [11.102, 16.844, 17.432], [-3.191, 8.558, 15.113], [-2.899, 6.047, 15.156], [-0.893, 7.531, 15.165], [1.16, 9.059, 15.15], [-0.558, 5.018, 15.165], [1.46, 6.562, 15.172], [3.477, 8.035, 15.111], [-0.297, 2.53, 15.131], [1.739, 4.016, 15.151], [3.781, 5.512, 15.169], [5.797, 7.053, 15.18], [-0.004, 0.003, 15.136], [2.026, 1.49, 15.175], [4.061, 3.038, 15.162], [6.125, 4.521, 15.148], [4.369, 0.507, 15.17], [6.374, 1.996, 15.157], [8.405, 3.525, 15.174], [8.733, 0.998, 15.174], [1.452, 0.168, 13.129], [-3.775, 7.209, 13.129], [-1.742, 8.718, 13.129], [5.808, 0.671, 13.129], [-1.452, 6.203, 13.129], [0.581, 7.712, 13.129], [2.613, 9.221, 13.129], [-1.162, 3.688, 13.129], [0.871, 5.197, 13.129], [2.904, 6.706, 13.129], [4.936, 8.215, 13.129], [10.163, 1.174, 13.129], [1.162, 2.682, 13.129], [3.194, 4.191, 13.129], [5.227, 5.7, 13.129], [3.484, 1.676, 13.129], [5.517, 3.185, 13.129], [7.55, 4.694, 13.129], [7.84, 2.179, 13.129], [0.581, 1.341, 11.082], [-4.646, 8.382, 11.082], [2.904, 0.335, 11.082], [4.936, 1.844, 11.082], [-2.323, 7.377, 11.082], [-0.29, 8.885, 11.082], [7.259, 0.838, 11.082], [-2.033, 4.862, 11.082], [0.0, 6.371, 11.082], [2.033, 7.88, 11.082], [4.065, 9.388, 11.082], [9.292, 2.347, 11.082], [0.29, 3.856, 11.082], [2.323, 5.365, 11.082], [4.356, 6.874, 11.082], [2.613, 2.85, 11.082], [4.646, 4.359, 11.082], [6.679, 5.868, 11.082], [6.969, 3.353, 11.082], [-0.29, 2.515, 9.037], [0.0, 0.0, 9.037], [2.033, 1.509, 9.037], [4.065, 3.018, 9.037], [-3.194, 8.55, 9.037], [4.356, 0.503, 9.037], [6.388, 2.012, 9.037], [-2.904, 6.035, 9.037], [-0.871, 7.544, 9.037], [1.162, 9.053, 9.037], [8.711, 1.006, 9.037], [8.421, 3.521, 9.037], [-0.581, 5.03, 9.037], [1.452, 6.538, 9.037], [3.484, 8.047, 9.037], [1.742, 4.024, 9.037], [3.775, 5.532, 9.037], [5.808, 7.041, 9.037], [6.098, 4.526, 9.037], [-1.162, 3.688, 7.004], [10.163, 1.174, 7.004], [1.162, 2.682, 7.004], [3.194, 4.191, 7.004], [1.452, 0.168, 7.004], [3.484, 1.676, 7.004], [5.517, 3.185, 7.004], [-3.775, 7.209, 7.004], [-1.742, 8.718, 7.004], [5.808, 0.671, 7.004], [7.84, 2.179, 7.004], [7.55, 4.694, 7.004], [-1.452, 6.203, 7.004], [0.581, 7.712, 7.004], [2.613, 9.221, 7.004], [0.871, 5.197, 7.004], [2.904, 6.706, 7.004], [4.936, 8.215, 7.004], [5.227, 5.7, 7.004]]}}, {"contact_thickness": "6 planes", "contact_strains": [0.0054, 0.0054], "area_A2": 105.44, "weight": 0.5, "values": {"electron_barrier_eV": 0.334, "hole_barrier_eV": 1.652, "work_function_of_slab_underside_eV": 4.917, "vacuum_level_change_on_adding_sheet_eV": 0.306, "rigid_work_of_separation_J_per_m2": 1.138, "spacing_between_outer_planes_A": 2.18}, "largest_force_eV_per_A": 0.01, "structure_from_learned_potential": {"cell_A": [[11.034, 0.0, 0.0], [-5.517, 9.556, 0.0], [0.0, 0.0, 29.424]], "symbols": ["Zr", "S", "S", "Zr", "S", "S", "Zr", "S", "S", "Zr", "S", "S", "Zr", "S", "S", "Zr", "S", "S", "Zr", "S", "S", "Zr", "S", "S", "Zr", "S", "S", "Cu", "Cu", "Cu", "Cu", "Cu", "Cu", "Cu", "Cu", "Cu", "Cu", "Cu", "Cu", "Cu", "Cu", "Cu", "Cu", "Cu", "Cu", "Cu", "Cu", "Cu", "Cu", "Cu", "Cu", "Cu", "Cu", "Cu", "Cu", "Cu", "Cu", "Cu", "Cu", "Cu", "Cu", "Cu", "Cu", "Cu", "Cu", "Cu", "Cu", "Cu", "Cu", "Cu", "Cu", "Cu", "Cu", "Cu", "Cu", "Cu", "Cu", "Cu", "Cu", "Cu", "Cu", "Cu", "Cu", "Cu", "Cu", "Cu", "Cu", "Cu", "Cu", "Cu", "Cu", "Cu", "Cu", "Cu", "Cu", "Cu", "Cu", "Cu", "Cu", "Cu", "Cu", "Cu", "Cu", "Cu", "Cu", "Cu", "Cu", "Cu", "Cu", "Cu", "Cu", "Cu", "Cu", "Cu", "Cu", "Cu", "Cu", "Cu", "Cu", "Cu", "Cu", "Cu", "Cu", "Cu", "Cu", "Cu", "Cu", "Cu", "Cu", "Cu", "Cu", "Cu", "Cu", "Cu", "Cu", "Cu", "Cu", "Cu", "Cu", "Cu", "Cu"], "positions_A": [[-0.374, 1.189, 20.901], [-0.395, 3.282, 22.372], [1.458, 2.301, 19.396], [-2.216, 4.369, 20.937], [-2.251, 6.488, 22.368], [-0.347, 5.445, 19.484], [-4.055, 7.563, 20.894], [-4.054, 9.682, 22.326], [-2.168, 8.606, 19.384], [3.303, 1.19, 20.902], [3.334, 3.29, 22.373], [5.146, 2.26, 19.364], [1.471, 4.37, 21.007], [1.464, 6.503, 22.424], [3.276, 5.452, 19.48], [-0.384, 7.559, 20.999], [-0.39, 9.716, 22.368], [1.459, 8.592, 19.474], [6.976, 1.194, 20.93], [6.979, 3.313, 22.36], [8.81, 2.258, 19.366], [5.147, 4.378, 20.933], [5.176, 6.5, 22.365], [6.986, 5.423, 19.365], [3.304, 7.571, 20.996], [3.307, 9.721, 22.368], [5.102, 8.595, 19.381], [-3.176, 8.55, 17.232], [-2.926, 6.011, 17.221], [-0.888, 7.544, 17.209], [1.173, 9.038, 17.24], [-0.575, 5.043, 17.242], [1.45, 6.539, 17.17], [3.49, 8.058, 17.207], [-0.274, 2.508, 17.202], [1.75, 4.013, 17.205], [3.759, 5.528, 17.24], [5.804, 7.06, 17.204], [-0.006, -0.017, 17.231], [2.022, 1.522, 17.233], [4.095, 3.012, 17.219], [6.109, 4.55, 17.229], [4.342, 0.493, 17.204], [6.361, 2.007, 17.228], [8.436, 3.499, 17.227], [8.702, 1.034, 17.223], [1.452, 0.168, 15.195], [-3.775, 7.209, 15.195], [-1.742, 8.718, 15.195], [5.808, 0.671, 15.195], [-1.452, 6.203, 15.195], [0.581, 7.712, 15.195], [2.613, 9.221, 15.195], [-1.162, 3.688, 15.195], [0.871, 5.197, 15.195], [2.904, 6.706, 15.195], [4.936, 8.215, 15.195], [10.163, 1.174, 15.195], [1.162, 2.682, 15.195], [3.194, 4.191, 15.195], [5.227, 5.7, 15.195], [3.484, 1.676, 15.195], [5.517, 3.185, 15.195], [7.55, 4.694, 15.195], [7.84, 2.179, 15.195], [0.581, 1.341, 13.146], [-4.646, 8.382, 13.146], [2.904, 0.335, 13.146], [4.936, 1.844, 13.146], [-2.323, 7.377, 13.146], [-0.29, 8.885, 13.146], [7.259, 0.838, 13.146], [-2.033, 4.862, 13.146], [0.0, 6.371, 13.146], [2.033, 7.88, 13.146], [4.065, 9.388, 13.146], [9.292, 2.347, 13.146], [0.29, 3.856, 13.146], [2.323, 5.365, 13.146], [4.356, 6.874, 13.146], [2.613, 2.85, 13.146], [4.646, 4.359, 13.146], [6.679, 5.868, 13.146], [6.969, 3.353, 13.146], [-0.29, 2.515, 11.087], [0.0, 0.0, 11.087], [2.033, 1.509, 11.087], [4.065, 3.018, 11.087], [-3.194, 8.55, 11.087], [4.356, 0.503, 11.087], [6.388, 2.012, 11.087], [-2.904, 6.035, 11.087], [-0.871, 7.544, 11.087], [1.162, 9.053, 11.087], [8.711, 1.006, 11.087], [8.421, 3.521, 11.087], [-0.581, 5.03, 11.087], [1.452, 6.538, 11.087], [3.484, 8.047, 11.087], [1.742, 4.024, 11.087], [3.775, 5.532, 11.087], [5.808, 7.041, 11.087], [6.098, 4.526, 11.087], [-1.162, 3.688, 9.036], [10.163, 1.174, 9.036], [1.162, 2.682, 9.036], [3.194, 4.191, 9.036], [1.452, 0.168, 9.036], [3.484, 1.676, 9.036], [5.517, 3.185, 9.036], [-3.775, 7.209, 9.036], [-1.742, 8.718, 9.036], [5.808, 0.671, 9.036], [7.84, 2.179, 9.036], [7.55, 4.694, 9.036], [-1.452, 6.203, 9.036], [0.581, 7.712, 9.036], [2.613, 9.221, 9.036], [0.871, 5.197, 9.036], [2.904, 6.706, 9.036], [4.936, 8.215, 9.036], [5.227, 5.7, 9.036], [-2.033, 4.862, 7.0], [9.292, 2.347, 7.0], [0.29, 3.856, 7.0], [2.323, 5.365, 7.0], [0.581, 1.341, 7.0], [2.613, 2.85, 7.0], [4.646, 4.359, 7.0], [-4.646, 8.382, 7.0], [2.904, 0.335, 7.0], [4.936, 1.844, 7.0], [6.969, 3.353, 7.0], [6.679, 5.868, 7.0], [-2.323, 7.377, 7.0], [-0.29, 8.885, 7.0], [7.259, 0.838, 7.0], [0.0, 6.371, 7.0], [2.033, 7.88, 7.0], [4.065, 9.388, 7.0], [4.356, 6.874, 7.0]]}, "structure_after_dft": {"cell_A": [[11.034, 0.0, 0.0], [-5.517, 9.556, 0.0], [0.0, 0.0, 29.424]], "symbols": ["Zr", "S", "S", "Zr", "S", "S", "Zr", "S", "S", "Zr", "S", "S", "Zr", "S", "S", "Zr", "S", "S", "Zr", "S", "S", "Zr", "S", "S", "Zr", "S", "S", "Cu", "Cu", "Cu", "Cu", "Cu", "Cu", "Cu", "Cu", "Cu", "Cu", "Cu", "Cu", "Cu", "Cu", "Cu", "Cu", "Cu", "Cu", "Cu", "Cu", "Cu", "Cu", "Cu", "Cu", "Cu", "Cu", "Cu", "Cu", "Cu", "Cu", "Cu", "Cu", "Cu", "Cu", "Cu", "Cu", "Cu", "Cu", "Cu", "Cu", "Cu", "Cu", "Cu", "Cu", "Cu", "Cu", "Cu", "Cu", "Cu", "Cu", "Cu", "Cu", "Cu", "Cu", "Cu", "Cu", "Cu", "Cu", "Cu", "Cu", "Cu", "Cu", "Cu", "Cu", "Cu", "Cu", "Cu", "Cu", "Cu", "Cu", "Cu", "Cu", "Cu", "Cu", "Cu", "Cu", "Cu", "Cu", "Cu", "Cu", "Cu", "Cu", "Cu", "Cu", "Cu", "Cu", "Cu", "Cu", "Cu", "Cu", "Cu", "Cu", "Cu", "Cu", "Cu", "Cu", "Cu", "Cu", "Cu", "Cu", "Cu", "Cu", "Cu", "Cu", "Cu", "Cu", "Cu", "Cu", "Cu", "Cu", "Cu", "Cu", "Cu", "Cu"], "positions_A": [[-0.376, 1.191, 20.879], [-0.391, 3.279, 22.351], [1.456, 2.306, 19.372], [-2.218, 4.366, 20.934], [-2.253, 6.493, 22.349], [-0.353, 5.444, 19.471], [-4.055, 7.559, 20.875], [-4.055, 9.682, 22.29], [-2.164, 8.604, 19.364], [3.304, 1.19, 20.882], [3.328, 3.286, 22.352], [5.152, 2.265, 19.351], [1.472, 4.371, 20.997], [1.463, 6.502, 22.407], [3.281, 5.45, 19.468], [-0.385, 7.556, 20.991], [-0.395, 9.713, 22.348], [1.458, 8.598, 19.462], [6.974, 1.197, 20.926], [6.979, 3.312, 22.352], [8.803, 2.262, 19.352], [5.15, 4.378, 20.931], [5.176, 6.505, 22.346], [6.985, 5.417, 19.353], [3.302, 7.572, 20.988], [3.312, 9.719, 22.346], [5.099, 8.591, 19.359], [-3.178, 8.546, 17.226], [-2.925, 6.015, 17.208], [-0.883, 7.548, 17.211], [1.177, 9.034, 17.233], [-0.571, 5.05, 17.234], [1.451, 6.539, 17.157], [3.493, 8.053, 17.21], [-0.276, 2.507, 17.193], [1.745, 4.014, 17.207], [3.752, 5.526, 17.234], [5.805, 7.059, 17.198], [-0.01, -0.012, 17.227], [2.027, 1.524, 17.227], [4.093, 3.009, 17.207], [6.104, 4.549, 17.231], [4.343, 0.495, 17.196], [6.366, 2.003, 17.23], [8.439, 3.504, 17.23], [8.705, 1.034, 17.211], [1.452, 0.168, 15.19], [-3.775, 7.209, 15.19], [-1.742, 8.718, 15.19], [5.808, 0.671, 15.19], [-1.452, 6.203, 15.19], [0.581, 7.712, 15.19], [2.613, 9.221, 15.19], [-1.162, 3.688, 15.19], [0.871, 5.197, 15.19], [2.904, 6.706, 15.19], [4.936, 8.215, 15.19], [10.163, 1.174, 15.19], [1.162, 2.682, 15.19], [3.194, 4.191, 15.19], [5.227, 5.7, 15.19], [3.484, 1.676, 15.19], [5.517, 3.185, 15.19], [7.55, 4.694, 15.19], [7.84, 2.179, 15.19], [0.581, 1.341, 13.142], [-4.646, 8.382, 13.142], [2.904, 0.335, 13.142], [4.936, 1.844, 13.142], [-2.323, 7.377, 13.142], [-0.29, 8.885, 13.142], [7.259, 0.838, 13.142], [-2.033, 4.862, 13.142], [0.0, 6.371, 13.142], [2.033, 7.88, 13.142], [4.065, 9.388, 13.142], [9.292, 2.347, 13.142], [0.29, 3.856, 13.142], [2.323, 5.365, 13.142], [4.356, 6.874, 13.142], [2.613, 2.85, 13.142], [4.646, 4.359, 13.142], [6.679, 5.868, 13.142], [6.969, 3.353, 13.142], [-0.29, 2.515, 11.092], [0.0, 0.0, 11.092], [2.033, 1.509, 11.092], [4.065, 3.018, 11.092], [-3.194, 8.55, 11.092], [4.356, 0.503, 11.092], [6.388, 2.012, 11.092], [-2.904, 6.035, 11.092], [-0.871, 7.544, 11.092], [1.162, 9.053, 11.092], [8.711, 1.006, 11.092], [8.421, 3.521, 11.092], [-0.581, 5.03, 11.092], [1.452, 6.538, 11.092], [3.484, 8.047, 11.092], [1.742, 4.024, 11.092], [3.775, 5.532, 11.092], [5.808, 7.041, 11.092], [6.098, 4.526, 11.092], [-1.162, 3.688, 9.047], [10.163, 1.174, 9.047], [1.162, 2.682, 9.047], [3.194, 4.191, 9.047], [1.452, 0.168, 9.047], [3.484, 1.676, 9.047], [5.517, 3.185, 9.047], [-3.775, 7.209, 9.047], [-1.742, 8.718, 9.047], [5.808, 0.671, 9.047], [7.84, 2.179, 9.047], [7.55, 4.694, 9.047], [-1.452, 6.203, 9.047], [0.581, 7.712, 9.047], [2.613, 9.221, 9.047], [0.871, 5.197, 9.047], [2.904, 6.706, 9.047], [4.936, 8.215, 9.047], [5.227, 5.7, 9.047], [-2.033, 4.862, 7.016], [9.292, 2.347, 7.016], [0.29, 3.856, 7.016], [2.323, 5.365, 7.016], [0.581, 1.341, 7.016], [2.613, 2.85, 7.016], [4.646, 4.359, 7.016], [-4.646, 8.382, 7.016], [2.904, 0.335, 7.016], [4.936, 1.844, 7.016], [6.969, 3.353, 7.016], [6.679, 5.868, 7.016], [-2.323, 7.377, 7.016], [-0.29, 8.885, 7.016], [7.259, 0.838, 7.016], [0.0, 6.371, 7.016], [2.033, 7.88, 7.016], [4.065, 9.388, 7.016], [4.356, 6.874, 7.016]]}}], "notes_on_the_results": {"notes": ["the sheet is chemically bound, by over 1 J/m², so mixed states may lie in its gap, and the barriers only say where the free sheet's edges would lie"]}, "run_times": ["starting structure from the learned potential PET-MAD, 2 runs (122 to 141 atoms): 65 to 66 s each on 16 vCPUs (AMD EPYC).", "r²SCAN+rVV10 relaxation in our DFT code, 2 runs (122 to 141 atoms): 527 to 900 s each on 60 vCPUs (AMD EPYC, Intel Xeon).", "r²SCAN+rVV10 single point in our DFT code, 2 runs (122 to 141 atoms): 379 to 538 s each on 60 vCPUs (AMD EPYC).", "r²SCAN+rVV10 single points on the whole and its two parts in our DFT code, 2 runs (122 to 141 atoms): 159 to 306 s each on 60 vCPUs (AMD EPYC, Intel Xeon)."]}